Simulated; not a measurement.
{"what": "Modifying a surface, as before an etch: added Cl, on TiN(111), with a full layer of O in the places of the next N", "coverage": "6 Cl atoms in the cell, which is 6.5 per nm², or 1/2 for each (1×1) cell of the unreconstructed face", "series": "The coverage changes, through 3, 6, 9, 12 and 18 in the cell.", "method": "Plane-wave PAW DFT in our DFT code, with a smooth cutoff centred on 570 eV, a shifted 3×3 mesh, a dipole correction, and Gaussian smearing of 0.2 eV, extrapolated to zero. Slabs and gases were relaxed in r²SCAN+rVV10. RPBE and rev-vdW-DF2 are single points on the r²SCAN+rVV10 structures and lattice, and of those only rev-vdW-DF2 has dispersion. The cell keeps the untreated lattice, so a modified layer can be strained. Energies have no zero-point, thermal or spin–orbit terms, and none is a barrier. Each slab's energy had a search for lower electronic states, spin-polarised ones included. Each gas is the lowest of a few shapes, in each functional's own lowest spin, which needn't be the measured ground state.", "starting_surface": "Ti₄₈N₃₆O₂₄, over 92.7 Å². The slab was cut from the bulk crystal, with 7 atomic layers, of which 4 are Ti. The lowest 3 are held at the bulk's places. A held layer of O covers its back. The full, ordered layer is an idealised ending.", "search": "Basin hopping with short anneals, on the learned potentials PET-MAD-XS and PET-MAD-S (1.6), which have no spin, tried 9,838 structures, with the added atoms on the surface, in its bonds and beneath it. From the lowest, 400 more were tried on another learned potential. The lowest structures at a lower coverage (repeated at other sites) and with other added elements were also tried here, first on a learned potential. The surface's own atoms could move, but none was added or lost. A structure didn't count if a molecule had come off, if two like added atoms had bonded, if one lay among the held atoms, or if it stood over 6 Å above the starting top. DFT calculated 20 of them and relaxed 13, with PET-MAD-S choosing the optimiser's steps. DFT ranked them without spin, apart from the few that had a search for lower states, and then tried 19 of the others again with spin. The lowest in this cell needn't be the real surface's form, nor one that it can reach.", "known_errors": "This surface's values haven't been checked against measurements. On elemental metals, r²SCAN+rVV10 overbound 14 measured adatoms by a mean 12% of their bonds (0.41 eV), and RPBE erred by 5%. Against nine measured enthalpies of reactions among main-group gases, the bare electronic energies were off by a mean 2% (0.16 eV) in r²SCAN+rVV10, 8% in RPBE, 5% in rev-vdW-DF2 and 2% in HSE06. Against four of tungsten's fluorides, which also lack spin–orbit coupling, r²SCAN+rVV10 overbound by a mean 7% (0.9 eV). Removal energies haven't been checked against measurements, and aren't etch rates. They can jump by several eV between coverages, with how well the hole heals. Of about 1,600 whose remaining atoms another calculation also reached, a fifth were over 10% lower with the rest in its lowest known form. RPBE's removal energies can be far below the others'. In one test each on Si, TiN and HfO₂, relaxing the slabs in RPBE at its own volume raised them by 1, 5 and 19% (up to 0.65 eV), which closed under a fifth of that difference. A second search, twice as hard and from another seed, ended over 0.05 eV a cell above or below the first in 3 of 78 plain overlayers, and in 33 of 76 rebuilt layers. Those 33 differed by a median 3% of the mean reaction energy (0.04 eV), and four by over 10%. On the same structures and one k-point, VASP differed from our DFT code by a mean 0.7% in both 173 reaction energies (0.01 eV) and 100 removal energies (0.03 eV). Lower structures can still have been missed. A rebuilt layer's shift of levels depends on the structure that its search ended in, which all the methods share. In 76 such layers a second search moved it by a mean 22% (0.24 eV) in r²SCAN+rVV10, and by up to 2 eV, with a change of sign. It moved 78 plain overlayers' shifts by a mean 4%, and seven of those by 0.05 to 0.5 eV.", "lowest_structure_in_r²SCAN+rVV10": "Back bonds broken in the cell: 12. Added atoms that lie beneath a neighbour: 0. Atoms other than H, N, O, S and halogens that lie over 1.2 Å from the starting places that they best match: 4 Ti (up to 2.3 Å; 4 lifted by over 1.5 Å, and at most 2.3).", "reaction_energies_eV (negative is downhill)": [{"reaction": "1/2 Cl₂(g) → Cl(surface)", "mean_from_the_starting_surface": {"r²SCAN+rVV10": -1.71, "RPBE": -1.39, "rev-vdW-DF2": -1.47}, "methods_on_its_sign": "they agree", "mean_from_3_to_6_in_the_cell": {"r²SCAN+rVV10": -1.25, "RPBE": -0.71, "rev-vdW-DF2": -1.02}}, {"reaction": "Cl(g) → Cl(surface)", "mean_from_the_starting_surface": {"r²SCAN+rVV10": -3.02, "RPBE": -2.68, "rev-vdW-DF2": -2.89}, "methods_on_its_sign": "they agree"}, {"reaction": "HCl(g) → Cl(surface) + 1/2 H₂(g)", "mean_from_the_starting_surface": {"r²SCAN+rVV10": -0.75, "RPBE": -0.48, "rev-vdW-DF2": -0.61}, "methods_on_its_sign": "they agree"}], "taking_off_an_atom": {"about": "The energy to take one atom of the surface into the gas, alone or with ligands from within 5 Å. PET-MAD-S ranked up to 12 unlike atoms that have enough within that reach, mostly with only their own and the nearest others, and DFT relaxed what the easiest of those left behind. That had no further search, so each value is an upper bound on its reaction's energy in this cell. A lone atom was taken from a modified site. Bonds and moves are net changes, since a like atom can drop into the hole. Only these products were tried.", "from_this_surface": [{"leaves_as": "TiCl₃(g)", "its_unpaired_electrons_in_r²SCAN+rVV10": 1, "energy_eV": {"r²SCAN+rVV10": 2.59, "RPBE": 0.76, "rev-vdW-DF2": 2.61}, "methods_on_the_sign": "they agree", "bonds_cut": {"Ti–O": 3}, "its_ligands": "It had 3 of its 3 ligands already.", "atoms_tried": 4, "largest_move_of_the_rest_Å": 0.28}, {"leaves_as": "TiCl₄(g)", "its_unpaired_electrons_in_r²SCAN+rVV10": 0, "energy_eV": {"r²SCAN+rVV10": 1.34, "RPBE": -0.42, "rev-vdW-DF2": 1.11}, "methods_on_the_sign": "they disagree, though the two with dispersion agree", "bonds_cut": {"Ti–O": 3, "Ti–Cl": 3}, "net_bonds_gained_by_the_rest": {"Ti–N": 3}, "its_ligands": "It had 1 of its 4 ligands, and took 3 from other atoms.", "atoms_tried": 3, "largest_move_of_the_rest_Å": 2.22}], "from_the_starting_surface": [{"leaves_as": "Ti(g)", "its_unpaired_electrons_in_r²SCAN+rVV10": 4, "energy_eV": {"r²SCAN+rVV10": 8.48, "RPBE": 7.78, "rev-vdW-DF2": 9.11}, "methods_on_the_sign": "they agree", "bonds_cut": {"Ti–N": 3, "Ti–O": 3}, "atoms_tried": 1, "largest_move_of_the_rest_Å": 0.24}]}, "the_modified_layer": {"about": "All in r²SCAN+rVV10, as means over each group. For the surface's own atoms, two numbers are the values before and after the modification. Bonds are judged by distance. A back bond joins two of the starting surface's atoms, other than H and terminal groups, and counts as broken once it's 25% longer or another atom has gone into it. ICOHP (more negative for a stronger covalent bond, and not a bond energy) and the bond order ICOBI come from our DFT code's own, still provisional projection, and compare only between bonds of the same elements. Bader's charges are left out where their basins are in doubt. Löwdin's depend on the projection, and show only trends.", "added_atoms": [{"atoms": "6 Cl, bonded to 1 Ti", "height_over_those_Å": 1.67, "Bader_charge_e": -0.51, "Löwdin_charge_e": -0.24, "Cl–Ti": {"length_Å": 2.196, "ICOHP_eV": -5.0, "ICOBI": 1.08}}], "lowest_and_highest_added_atom_over_the_starting_top_Å": [2.53, 2.84], "mean_distance_to_the_nearest_like_added_atom_Å": {"Cl": 3.37}, "the_surface's_atoms": [{"atoms": "3 lifted Ti, bonded to 1 Cl of the added atoms", "rise_Å": 1.59, "Bader_charge_e": [2.09, 2.21], "change_of_Löwdin_charge_e": 0.17, "back_bonds_an_atom": {"before": 6.0, "kept": 3.0, "broken": 3.0}, "kept_back_bonds": {"to": "O", "length_Å": [1.957, 1.838], "ICOHP_eV": [-4.21, -5.64], "ICOBI": [0.599, 0.902]}}, {"atoms": "1 lifted Ti, bonded to 3 Cl of the added atoms", "rise_Å": 2.29, "Bader_charge_e": [2.09, 2.16], "change_of_Löwdin_charge_e": 0.02, "back_bonds_an_atom": {"before": 6.0, "kept": 3.0, "broken": 3.0}, "kept_back_bonds": {"to": "O", "length_Å": [1.959, 2.211], "ICOHP_eV": [-4.2, -2.23], "ICOBI": [0.596, 0.306]}}], "broken_back_bonds_in_the_cell": 12}, "levels_eV": {"work_function_before_and_after": {"r²SCAN+rVV10": [5.63, 6.32], "RPBE": [5.37, 6.11], "rev-vdW-DF2": [5.81, 6.39]}, "its_change": {"r²SCAN+rVV10": 0.68, "RPBE": 0.75, "rev-vdW-DF2": 0.58}}, "other_structures": {"others_that_r²SCAN+rVV10_relaxed_to_within_0.01_to_0.2_eV_a_cell": 4}, "structure": {"about": "Relaxed in r²SCAN+rVV10, in Cartesian Å, and without its 60 deepest atoms.", "cell": [[10.347, 0.0, 0.0], [-5.174, 8.961, 0.0], [0.0, 0.0, 29.0]], "added": ["Cl 8.46 3.00 14.06", "Cl 0.94 7.31 14.06", "Cl -4.21 7.62 14.06", "Cl 4.32 4.66 13.76", "Cl 4.47 1.41 13.75", "Cl 1.58 2.90 13.75"], "others": ["Ti 3.46 2.99 12.59", "Ti 8.58 2.99 11.89", "Ti 0.88 7.43 11.89", "Ti -4.29 7.51 11.89", "O 2.62 7.47 11.28", "O 7.74 1.47 11.28", "O -0.01 0.03 11.28", "O 7.75 4.51 11.28", "O -2.56 7.47 11.28", "O -0.01 5.95 11.28", "O 5.20 6.01 11.25", "O 0.02 8.92 11.25", "O -0.04 2.99 11.25", "O 2.58 4.50 11.23", "O 5.19 2.99 11.23", "O 2.58 1.47 11.23", "Ti 0.94 1.52 10.24", "Ti 0.94 4.46 10.24", "Ti 3.44 0.07 10.24", "Ti 5.98 1.55 10.24", "Ti 3.43 5.90 10.23", "Ti 5.98 4.43 10.23", "Ti 8.62 0.00 10.15", "Ti -1.72 5.97 10.14", "N 6.82 2.99 9.01", "N 1.76 5.91 9.01", "N 1.76 0.07 9.01", "N 1.65 2.99 9.00", "N 4.35 1.43 9.00", "N 4.35 4.55 9.00", "N 4.24 7.48 8.99", "N 6.94 0.06 8.99", "N -3.41 5.91 8.99", "N 9.52 1.43 8.99", "N -0.94 7.46 8.99", "N -0.83 4.55 8.99", "Ti 5.10 2.99 7.85", "Ti 2.63 4.42 7.85", "Ti 2.62 1.56 7.85", "Ti -0.08 2.99 7.84", "Ti 0.04 8.89 7.84", "Ti 5.21 6.05 7.84", "Ti 2.53 7.46 7.83", "Ti 7.78 1.55 7.83", "Ti -5.14 8.92 7.83", "Ti 7.78 4.43 7.83", "Ti 0.04 6.02 7.83", "Ti -2.64 7.48 7.83"]}, "run_times": ["r²SCAN+rVV10 relaxation of the starting surface in our DFT code, with other functionals' single points (108 atoms): 2,402 s on 16 vCPUs (AMD EPYC).", "r²SCAN+rVV10 relaxations of a gas in our DFT code, with other functionals' single points, 7 runs (1 to 5 atoms): 29 to 550 s each on 8 vCPUs (AMD EPYC, Intel Xeon).", "relaxations with the treatment undone, on the learned potential PET-MAD-S (1.6): 40 s on 32 vCPUs (Intel Xeon).", "r²SCAN+rVV10 relaxations of the surfaces that products leave behind, in our DFT code, with other functionals' single points, 2 runs (107 to 110 atoms): 1,556 to 3,545 s each on 32 vCPUs (Intel Xeon).", "basin hopping on the learned potentials PET-MAD-XS and PET-MAD-S (1.6), 2 runs (114 atoms): 915 to 1,471 s each on 16 vCPUs (AMD EPYC, Intel Xeon).", "random changes to structures, with no calculation, 2 runs: 8 to 10 s each on 4 vCPUs (AMD EPYC).", "relaxations with a learned potential, and not DFT, 4 runs (114 atoms): 2 to 30 s each on one shared H100.", "r²SCAN+rVV10 relaxations of a coverage's candidates in our DFT code, with other functionals' single points, 2 runs (114 atoms): 3,430 to 4,005 s each on 32 vCPUs (AMD EPYC, Intel Xeon).", "a look for atoms to remove, on the learned potential PET-MAD-S (1.6): 47 s on 32 vCPUs (AMD EPYC 9755)."]}